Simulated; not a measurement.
{"formula": "C7H6AgF3N4O3S", "space_group": "P2_1", "property": "surface energy and band edges", "of": {"face": "(0 1 0)", "terminations": ["O, with O at 0.09 Å and S at 0.72 Å beneath it as cut", "F, with F at 0.10 Å and C at 0.79 Å beneath it as cut"]}, "method": {"name": "r²SCAN+rVV10 on a slab", "program": "dft"}, "notes": ["The cut breaks no bond between nearest neighbours.", "The slab's two sides differ, so its energy and stress are their means, and any pair of numbers is in the order of the terminations.", "The slab is bare and stoichiometric. A learned potential (PET-OMat) chose its cut.", "The remaining notes are on the crystal's structure and ground state.", "r²SCAN+rVV10 puts Cu's and Ag's filled d levels too high, so such a compound's gap is typically 0.6 to 1.1 eV too narrow, and can close."], "caution": "Some of these results are doubtful; see the notes after them.", "values": {"mean_surface_energy_J_per_m2": null, "ionisation_energy_eV": null, "electron_affinity_eV": null}, "structure": {"cell": {"a": 8.517, "b": 6.419, "c": 9.996, "beta": 90.56}, "sites": [["Ag", "2a", -0.0119, -0.0185, 0.2642], ["C", "2a", 0.0569, 0.4678, 0.1666], ["C", "2a", 0.0773, 0.4719, 0.4232], ["C", "2a", 0.0051, 0.9586, 0.6993], ["C", "2a", 0.0274, 0.964, 0.9549], ["C", "2a", 0.2123, 0.492, 0.1292], ["C", "2a", 0.162, -0.052, 0.6628], ["C", "2a", 0.4672, 0.3191, 0.7107], ["O", "2a", 0.2904, -0.0235, 0.1681], ["O", "2a", 0.4599, 0.669, 0.8397], ["O", "2a", 0.391, 0.1542, 0.3678], ["N", "2a", 0.0696, 0.4838, 0.9421], ["N", "2a", 0.022, 0.9731, 0.4746], ["N", "2a", 0.2151, 0.4998, -0.0046], ["N", "2a", 0.1668, -0.0436, 0.5288], ["H", "2a", 0.2023, 0.478, 0.4409], ["H", "2a", 0.1518, 0.949, 0.9735], ["H", "2a", 0.3084, 0.538, 0.9369], ["H", "2a", 0.3188, 0.5036, 0.1874], ["H", "2a", 0.268, -0.066, 0.7221], ["H", "2a", 0.2615, -0.0086, 0.4708], ["S", "2a", 0.4259, 0.0567, 0.2401], ["F", "2a", 0.3371, 0.3667, 0.641], ["F", "2a", 0.4437, 0.6954, 0.3653], ["F", "2a", 0.4249, 0.2109, 0.8194]], "relaxed_in": "r²SCAN+rVV10", "starting_structure": "a measured one from the Crystallography Open Database", "slab": {"atoms": 150, "thickness_A": 19.3, "surface_cell": {"a": 8.52, "b": 10.0, "gamma": 90.6}}}, "ground_state": {"method": "r²SCAN+rVV10", "program": "dft", "energy_above_hull_meV_per_atom": 297, "magnetic_order": "none"}, "notes_on_the_results": {"notes": ["As cut, the slab has an electric field inside, from a polar cut or from charge that passes between its sides, and it wasn't relaxed. Another termination of this face needn't have one. Such a field tilts a slab's levels, and makes its energy depend on its thickness. So its figures are unreliable, and none is given as a value.", "The remaining notes are on the crystal's structure and ground state.", "The crystal's relaxation moved far from the starting structure.", "Its volume ends 7% smaller than in the measured structure from which it began. The calculation leaves out thermal and zero-point expansion."], "on_the_method": {"known_error": "None applies, since it gives no value."}}, "run_times": {"this_property": ["The learned potential PET-OMat, first guess at the structure, which DFT may not use (50 atoms): 35 s on 4 vCPUs (AMD EPYC).", "The learned potential PET-OMat, screening and relaxations of candidate slabs, 8 runs: from 10 s (at most 128 atoms) to 23 min (at most 200 atoms, 8 faces) on 16 vCPUs, summing to 69 min.", "r²SCAN+rVV10 single point, 17 runs: from 12 s (50 atoms, 32 k-points) to 14 min (300 atoms, 18 k-points, cell with vacuum) on 16 vCPUs, summing to 34 min.", "r²SCAN+rVV10 relaxation in a fixed cell, 4 runs (6 k-points, cell with vacuum): from 1.7 min (100 atoms, 15 steps) to 2.4 min (150 atoms, 17 steps) on 16 vCPUs (AMD EPYC), summing to 8.1 min.", "r²SCAN+rVV10 single point with band energies, 4 runs: from 9 s (50 atoms, 12 k-points, bands at 1 k-point) to 2.0 min (150 atoms, 12 k-points, bands at 14 k-points, cell with vacuum) on 16 vCPUs (AMD EPYC), summing to 4.2 min.", "HSE06 single point with band energies (50 atoms, 12 k-points, bands at 3 k-points): 38 s on 16 vCPUs (AMD EPYC).", "HSE06 single point, 2 runs (100 atoms, cell with vacuum): 31 s (2 k-points) and 80 s (4 k-points) on 16 vCPUs (AMD EPYC).", "Together these used 31 vCPU-hours.", "These runs were for 6 cuts of its faces together."]}}